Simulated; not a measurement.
{"formula": "NdZnIn", "space_group": "P6_3/mmc", "property": "electric field gradients and quadrupole couplings", "method": {"name": "r²SCAN", "program": "our DFT code", "known_error": "In our tests on 74 crystals, 83 quadrupole couplings of various elements lay typically 10% from the measured ones, and within 25% four times in five, though small ones can be far off."}, "notes": ["The gradients are for atoms at rest. Vzz is the tensor's principal value of largest size. A coupling is the size of eQVzz/h, for the isotope's tabulated quadrupole moment Q (Stone, IAEA, INDC(NDS)-0833, 2021).", "Spin–orbit coupling is left out, which can move the gradients at and beside In. In our tests it moved some heavy elements' by next to nothing, and Bi's in Bi₂Se₃ by over half.", "In our tests on five metals of lanthanides with 4f in the core, each relaxed in both codes, our DFT code's and VASP's gradients at atoms other than the lanthanide and Pt differed by up to a quarter, and small ones and their asymmetries by more.", "Any hyperfine field from the 4f moments of Nd is left out.", "The remaining notes are on the crystal's structure and ground state.", "Nd is calculated as trivalent, with its 4f electrons held in the core, so their moment and levels are left out. Its PAW file is pslibrary's, regenerated with an added f projector that was set by agreement with VASP."], "caution": "Some of these results are doubtful; see the notes after them.", "structure": {"cell": {"a": 4.679, "c": 7.74}, "sites": [["Nd", "2a", 0, 0, 0], ["Zn", "2c", "1/3", "2/3", 0.25], ["In", "2d", "1/3", "2/3", 0.75]], "relaxed_in": "r²SCAN", "starting_structure": "a calculated one from the Materials Project"}, "values": {"sites": {"Nd": {"Vzz_1e21_V_per_m2": null}, "Zn": {"Vzz_1e21_V_per_m2": 6.4, "asymmetry": 0.0, "isotope": "67Zn", "quadrupole_coupling_size_MHz": 18.9, "highest_NQR_line_MHz": 5.66}, "In": {"Vzz_1e21_V_per_m2": 6.56, "asymmetry": 0.0, "Vzz_axis": "along c", "isotope": "115In", "quadrupole_coupling_size_MHz": 122, "highest_NQR_line_MHz": 20.4}}}, "ground_state": {"method": "r²SCAN", "program": "our DFT code", "energy_above_hull_meV_per_atom": 0, "magnetic_order_without_4f_moments": "none"}, "notes_on_the_results": {"notes": ["In 10²¹ V/m², Vzz comes out as −4.15 (asymmetry 0.00) at Nd. That isn't given as a value, since the 4f electrons are frozen as a round shell, which leaves out their own gradient.", "By Löwdin's projections, In's p orbital along the axis of Vzz holds 0.97 electrons, and the two across it 1.01 each on average. These counts move charge from anions to cations, so they compare only between sites with like neighbours, and to about 0.03 electron. In our tests an imbalance of under 0.2 electron followed the gradient poorly.", "At Zn, a coarser mesh of k-points may change the gradient by up to a quarter, or by 0.04 × 10²¹ V/m² where it is small.", "The remaining notes are on the crystal's structure and ground state.", "Learned potentials relaxed some other structures of this formula and put them higher, and DFT didn't calculate them, so one may still be lower."]}, "run_times": {"this_property": ["Our DFT code, r²SCAN single point with electric field gradients (6 atoms, 3,300 k-points): 10 s on 16 vCPUs (AMD EPYC).", "Our DFT code, r²SCAN single point with electric field gradients (6 atoms, 1,764 k-points): 17 s on 4 vCPUs (AMD EPYC).", "Our DFT code, r²SCAN single point (6 atoms, 847 k-points): 12 s on 4 vCPUs (AMD EPYC).", "Together these used 4.6 vCPU-minutes."]}}